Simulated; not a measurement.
{"formula": "Cs2KNp2O7", "space_group": "P-1", "property": "relaxed structure and formation energy", "method": {"name": "r²SCAN+U (U = 1 eV on Np)", "program": "dft", "known_error": "On 18 oxides and halides of Np and Pu in our tests, each left out of the fit of its elements' energies, it missed measured formation enthalpies by 0.04 eV per atom on average, but, partly against estimated enthalpies, it put some halides 0.05 to 0.27 too low."}, "notes": ["A learned potential took the relaxation's first steps, and DFT finished it. No distortion of lower symmetry was looked for, except any that an order of spins or orbitals brings, so the crystal may be unstable against one.", "The values with spin–orbit coupling rest on a further run, with no atom moved and the spins started along c. All the others leave it out.", "The hull is built from a list of measured and predicted phases of these elements, in the same method. Most of those were relaxed by a learned potential and then loosely by DFT, which in a few left the potential's cell as it was.", "The energies of the metals with a U, and of O₂, F₂ and Cl₂, each have a shift that is fitted to measured formation enthalpies.", "A label such as Cs1 counts that element's sites, in the structure's order.", "The formation energy is relative to bcc Cs, bcc K, Np's fitted energy and O₂'s fitted energy.", "Our list of phases has no other structure of this formula, so none was compared.", "The moments on neptunium are the spins alone, without the orbital moment, which opposes the spin and is usually as large or larger. The real moments on neptunium, and their order, may be quite different, or they may vanish.", "Neptunium has no stable isotope, so this crystal is radioactive.", "The formation energy isn't corrected for spin–orbit coupling.", "In our tests on NpO₂ and PuO₂, the gap in r²SCAN+U was 0.9 to 1.4 eV too narrow (against the measured gaps in McCleskey et al., J. Appl. Phys. 113, 013515, 2013).", "With spin–orbit coupling a gap in r²SCAN+U is usually too narrow, so it needn't be nearer the real one than the gap without.", "r²SCAN+U can choose the wrong magnetic order, or give one to a crystal that really has none.", "With a U, an order of the f orbitals can distort a crystal far more than it really does."], "caution": "Some of these results are doubtful; see the notes after them.", "structure": {"cell": {"a": 6.139, "b": 6.142, "c": 12.184, "alpha": 89.86, "beta": 75.55, "gamma": 89.97}, "sites": [["Cs", "2i", 0.0584, 0.2504, 0.3819], ["Cs", "2i", 0.4404, 0.2494, 0.6197], ["K", "2i", 0.2494, 0.2494, 0.0001], ["Np", "2i", 0.159, 0.7505, 0.1809], ["Np", "2i", 0.3397, 0.7496, 0.8214], ["O", "2i", 0.0754, 0.7505, 0.3482], ["O", "2i", 0.0768, 0.4868, 0.8241], ["O", "2i", 0.0779, 0.0105, 0.8242], ["O", "2i", 0.2531, 0.7515, 0.9908], ["O", "2i", 0.3993, 0.9884, 0.1759], ["O", "2i", 0.4008, 0.5116, 0.176], ["O", "2i", 0.4232, 0.7473, 0.6591]], "relaxed_in": "r²SCAN+U (U = 1 eV on Np)", "before_relaxation": {"source": "a calculated one from the Alexandria database", "space_group": "I4/mmm", "cell": {"a": 4.337, "c": 23.911}, "sites": [["Cs", "4e", 0, 0, 0.1899], ["K", "2a", 0, 0, 0], ["Np", "4e", 0, 0, 0.4111], ["O", "2b", 0, 0, 0.5], ["O", "4e", 0, 0, 0.3291], ["O", "8g", 0, 0.5, 0.0875]]}}, "values": {"formation_energy_eV_per_atom": -2.751, "energy_above_hull_meV_per_atom": 31, "band_gap_eV": 1.67, "gap_is_direct": false, "least_direct_gap_eV": 1.83, "density_g_per_cm3": 6.65, "volume_Å3_per_atom": 18.54, "magnetic_order": "antiferromagnetic", "kind_of_order_is_decided_in_this_method": true, "net_moment_μB_per_formula_unit": 0.0, "band_gap_with_spin_orbit_eV": 1.45, "dimensions_of_bonding": 3, "is_polar": false, "nearest_neighbours_Å": {"Np–O": 1.91, "K–O": 2.99, "Cs–O": 3.09}, "neighbours": {"Cs1 and Cs2": "9 O at 3.09 to 3.29 Å", "K": "12 O at 2.99 to 3.09 Å [KO₁₂ cuboctahedron]", "Np1": "6 O at 1.97 to 2.24 Å [NpO₆ octahedron, uneven bonds]", "Np2": "6 O (2 at 1.91 to 2.00 and 4 at 2.26 to 2.28 Å, the nearest two 180° apart) [NpO₆ octahedron, uneven bonds]", "O1 and O7": "1 Np at 1.91 to 1.97 Å and 5 Cs at 3.09 to 3.29 Å", "O2, O3, O5 and O6": "2 Np at 2.07 to 2.28 Å (177 to 178° apart), 2 K at 2.99 to 3.02 Å and 2 Cs at 3.24 to 3.27 Å", "O4": "2 Np at 2.00 and 2.24 Å (179° apart) and 4 K (2 at 3.06, 1 at 3.08 and 1 at 3.09 Å)"}, "shortest_distances_of_other_pairs_Å": {"K–Np": 3.72, "Cs–Np": 3.86}, "lowest_mixture_of_other_formulas": [{"formula": "Cs2NpO4", "space_group": "I4/mmm", "share_of_atoms": 0.583, "formation_energy_eV_per_atom": -2.649, "structure_is_from": "the Materials Project"}, {"formula": "K2NpO4", "space_group": "I4/mmm", "share_of_atoms": 0.292, "formation_energy_eV_per_atom": -2.67, "structure_is_from": "the Materials Project"}, {"formula": "NpO2", "space_group": "Fm-3m", "share_of_atoms": 0.125, "formation_energy_eV_per_atom": -3.662, "structure_is_from": "the Materials Project"}], "energy_above_that_mixture_meV_per_atom": 31}, "notes_on_the_results": {"notes": ["The crystal's structure is within 0.1 Å of space group Cmcm.", "The crystal's relaxation began in space group I4/mmm with 12 atoms in the primitive cell, and didn't keep that symmetry.", "Through its 6 O, each Np shares corners with 5 Np (Np–O–Np 177 to 179°). That count leaves out Cs and K.", "Occupations of the f shells' natural orbitals, out of 1 for each spin, with U = 1 eV on Np: Np1, majority 1.00, 0.37, 0.36 × 2, 0.16, 0.14 × 2 and minority 0.26, 0.25, 0.23, 0.13 × 3, 0.00; Np2, majority 0.99, 0.98, 0.45, 0.19 × 2, 0.08, 0.07 and minority 0.29, 0.15 × 2, 0.08 × 2, 0.04, 0.00. These 5f orbitals are found without spin–orbit coupling, which would mix them, so the real states are combinations of them.", "The electrons with a U may settle in several states, and this is the lowest that a search found in this cell. The orbitals with a U have less symmetry than the starting structure, and the atoms were free to follow.", "The band gap is indirect, from the zone-boundary point k = (0.5, −0.5, 0) to Γ. The least direct gap lies at the zone-boundary point k = (0.5, −0.5, 0). Here k is in the reciprocal axes of the conventional cell."]}, "run_times": {"relaxation_and_ground_state": ["The learned potential PET-OMat, first guess at the structure, which DFT may not use (12 atoms): 8 s on 4 vCPUs (Intel Xeon).", "r²SCAN+U single point, 5 runs: from 26 s (12 atoms, 49 k-points, spin-polarised) to 4.0 min (24 atoms, 12 k-points, spin-polarised, light settings) on 4 vCPUs (Intel Xeon), summing to 8.1 min.", "r²SCAN+U single point, 14 runs (spin-polarised): from 21 s (12 atoms, 49 k-points) to 2.6 min (24 atoms, 64 k-points, light settings) on 16 vCPUs, summing to 17 min.", "r²SCAN+U search for the lowest filling of the orbitals, 2 runs (spin-polarised, light settings): 2.5 min (12 atoms, 25 k-points) and 2.5 min (24 atoms, 9 k-points) on 4 vCPUs (Intel Xeon).", "r²SCAN+U relaxation, 10 runs (spin-polarised): from 1.9 min (12 atoms, 200 k-points, 4 steps) to 19 min (24 atoms, 50 k-points, 15 steps) on 16 vCPUs, summing to 84 min.", "r²SCAN+U single point with band energies, 4 runs (24 atoms, spin-polarised): from 2.1 min (16 k-points, bands at 12 k-points) to 8.7 min (96 k-points, bands at 48 k-points) on 16 vCPUs, summing to 17 min.", "r²SCAN+U+SOC single point with band energies (24 atoms, 16 k-points, bands at 12 k-points): 6.4 min on 16 vCPUs (Intel Xeon).", "r²SCAN+U+SOC single point with band energies (24 atoms, 16 k-points, with a search for the band edges over many further k-points): 83 min on 32 vCPUs (Intel Xeon).", "Together these used 78 vCPU-hours."]}}